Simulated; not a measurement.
{"formula": "MgSc2Hf3N6", "space_group": "C2/m", "property": "Bader charges", "method": {"name": "r²SCAN, with Bader's analysis of the density", "program": "our DFT code", "known_error": "In our tests on over 100 crystals, our DFT code's and VASP's mean charges of an element differed by 0.01 e in the median, and by about 0.3 e at most, in perchlorates, where our DFT code's match a calculation with all the electrons."}, "notes": ["Sites are numbered by element in the order of the structure's list, and are given only where an element's atoms differ by 0.05 e or more.", "A Bader charge is not an oxidation state: in a salt it's usually smaller, and in an alloy it also counts how the atoms share the space.", "Our own script averages the atoms' charges, and gives any maximum of the density on a bond between two like atoms of a non-metal or metalloid to those atoms.", "Electrons between the atoms, as in an electride, count as an atom's unless the density has a maximum there.", "The values leave out spin–orbit coupling."], "values": {"mean_charges_e": {"Mg": 1.72, "Sc": 1.79, "Hf": 2.21, "N": -1.99}, "charges_of_unlike_sites_e": {"N1": -1.96, "N2": -1.99, "N3": -2.03}, "mean_basin_volumes_Å3": {"Mg": 4.8, "Sc": 8.9, "Hf": 10.6, "N": 13.6}}, "structure": {"cell": {"a": 13.857, "b": 3.18, "c": 6.359, "beta": 103.22}, "sites": [["Mg", "2a", 0, 0, 0], ["Sc", "4i", 0.3341, 0, 0.6682], ["Hf", "2c", 0, 0, 0.5], ["Hf", "4i", 0.3349, 0, 0.1659], ["N", "4i", 0.1652, 0, 0.5862], ["N", "4i", 0.168, 0, 0.08], ["N", "4i", 0.4985, 0, 0.2543]], "relaxed_in": "r²SCAN", "starting_structure": "a calculated one from the Alexandria database"}, "ground_state": {"method": "r²SCAN", "program": "our DFT code", "energy_above_hull_meV_per_atom": 12, "magnetic_order": "none"}, "run_times": {"this_property": ["Our DFT code, r²SCAN single point with Bader charges (12 atoms, 756 k-points): 19 s on 16 vCPUs (AMD EPYC)."]}}